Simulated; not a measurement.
{"formula": "Rb3Ag2SnCl9", "space_group": "P-3m1", "property": "electric field gradients and quadrupole couplings", "method": {"name": "r²SCAN+rVV10", "program": "dft", "known_error": "In our tests on 74 crystals, 83 quadrupole couplings of various elements lay typically 10% from the measured ones, and within 25% four times in five, though small ones can be far off."}, "notes": ["The gradients are for atoms at rest. Vzz is the tensor's principal value of largest size. A coupling is the size of eQVzz/h, for the isotope's tabulated quadrupole moment Q (Stone, IAEA, INDC(NDS)-0833, 2021). A site's number counts its element's sites in the structure's order.", "Spin–orbit coupling is left out, which can move the gradients at and beside Sn. In our tests it moved some heavy elements' by next to nothing, and Bi's in Bi₂Se₃ by over half.", "The remaining notes are on the crystal's structure and ground state.", "r²SCAN+rVV10 puts Cu's and Ag's filled d levels too high, so such a compound's gap is typically 1 to 2 eV too narrow, and can close."], "caution": "Some of these results are doubtful; see the notes after them.", "structure": {"cell": {"a": 7.311, "c": 8.999}, "sites": [["Rb", "1a", 0, 0, 0], ["Rb", "2d", "1/3", "2/3", 0.2886], ["Ag", "2d", "1/3", "2/3", 0.8367], ["Sn", "1b", 0, 0, 0.5], ["Cl", "3e", 0.5, 0, 0], ["Cl", "6i", 0.1597, 0.8403, 0.6583]], "relaxed_in": "r²SCAN+rVV10", "starting_structure": "a calculated one from the Alexandria database"}, "values": {"sites": {"Rb1": {"Vzz_1e21_V_per_m2": 2.08, "asymmetry": 0.0, "isotope": "87Rb", "quadrupole_coupling_size_MHz": 6.7, "highest_NQR_line_MHz": 3.35}, "Rb2": {"Vzz_1e21_V_per_m2": -1.25, "asymmetry": 0.0, "isotope": "87Rb", "quadrupole_coupling_size_MHz": 4.03, "highest_NQR_line_MHz": 2.01}, "Ag": {"Vzz_1e21_V_per_m2": 1.93, "asymmetry": 0.0}, "Sn": {"Vzz_1e21_V_per_m2": 0.32, "asymmetry": 0.0}, "Cl1": {"Vzz_1e21_V_per_m2": 9.5, "asymmetry": 0.0, "Vzz_axis": "towards a neighbouring Ag", "isotope": "35Cl", "quadrupole_coupling_size_MHz": 18.8, "highest_NQR_line_MHz": 9.38}, "Cl2": {"Vzz_1e21_V_per_m2": 18.4, "asymmetry": 0.01, "Vzz_axis": "along its bonds to Ag and Sn", "isotope": "35Cl", "quadrupole_coupling_size_MHz": 36.3, "highest_NQR_line_MHz": 18.1}}}, "ground_state": {"method": "r²SCAN+rVV10", "program": "dft", "energy_above_hull_meV_per_atom": 49, "magnetic_order": "none"}, "notes_on_the_results": {"notes": ["By Löwdin's projections, Cl1's p orbital along the axis of Vzz holds 1.81 electrons, and the two across it 1.95 each on average; Cl2's p orbital along the axis of Vzz holds 1.62 electrons, and the two across it 1.95 each on average. These counts move charge from anions to cations, so they compare only between sites with like neighbours, and to about 0.03 electron. In our tests such counts followed large changes of a gradient, but not always those of about 10%.", "At Rb1, Rb2, Ag and Sn, a coarser mesh of k-points may change the gradient by up to a quarter, or by 0.04 × 10²¹ V/m² where it is small."]}, "run_times": {"this_property": ["r²SCAN+rVV10 single point with electric field gradients, 2 runs (15 atoms): 7 s (525 k-points) and 13 s (288 k-points) on 16 vCPUs.", "r²SCAN+rVV10 single point (15 atoms, 288 k-points): 8 s on 16 vCPUs (AMD EPYC).", "Together these used 7.5 vCPU-minutes."]}}